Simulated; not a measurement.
{"formula": "MgMn2AlGe2", "space_group": "P4mm", "property": "magnetic moments under pressure", "method": {"name": "r²SCAN, from cells of slightly less and more volume with the shape and atoms relaxed, at 0 K", "program": "dft", "known_error": "In our tests of r²SCAN on three strongly magnetic metals, the net moment's fall with pressure was within 12% of the measured one in two of them, but three times too small in YFe₂, and in 29 crystals whose d ln m/d ln V was 1 or more, another meta-GGA found no magnetic order in half, and typically differed by a factor of two in the rest."}, "notes": ["r²SCAN can give V, Cr or Mn moments that are too large, or that the real metal lacks, and may then make it far too soft. In one test, on ten metals in which a third or more of the atoms were of those elements and had at least 1 μB, three bulk moduli were 24 to 43% below the measured ones, and the rest within 18%.", "The remaining notes are on the crystal's structure and ground state.", "r²SCAN can give a metal moments that are too large, or that the real one lacks, and can choose the wrong order.", "r²SCAN's large moments on Mn made several metals' volumes over 5% too large in our tests."], "structure": {"cell": {"a": 3.994, "c": 6.269}, "sites": [["Mg", "1a", 0, 0, 0], ["Mn", "2c", 0.5, 0, 0.3301], ["Al", "1b", 0.5, 0.5, 0.6461], ["Ge", "1a", 0, 0, 0.5843], ["Ge", "1b", 0.5, 0.5, 0.0661]], "relaxed_in": "r²SCAN", "starting_structure": "a calculated one from the Open Quantum Materials Database"}, "values": {"log_moment_slope_with_log_volume": 0.78, "hydrostatic_bulk_modulus_GPa": 71.2}, "ground_state": {"method": "r²SCAN", "program": "dft", "energy_above_hull_meV_per_atom": 59, "magnetic_order": "antiferromagnetic"}, "notes_on_the_results": {"notes": ["With 2% less and more volume (steps of 0.02 in ln V), and the shape and atoms relaxed, in the same magnetic order, the pressure changes by +1.49 and −1.36 GPa, which is a bulk modulus of 71.2 GPa. Each 1% of volume changes a by 0.38% and c by 0.24%.", "The integral of the spin density's size, which is 1.31 μB per atom, changes by −1.58% when squeezed and by +1.52% when stretched, so d ln m/d ln V is 0.78."]}, "run_times": {"this_property": ["r²SCAN relaxation in a fixed cell, 5 runs (6 atoms, 968 k-points, spin-polarised): from 10 s (1 step) to 42 s (3 steps) on 16 vCPUs, summing to 2.0 min."]}}